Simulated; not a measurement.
{"formula": "SrTa2Ir2", "space_group": "I4/mmm", "property": "Mössbauer parameters", "of": {"nucleus": "193Ir"}, "method": {"name": "r²SCAN", "program": "dft", "known_error": "These runs use's own PAW data, which differ from the ground state's."}, "notes": ["Spin–orbit coupling is left out, which can move the gradients at and beside Ta and Ir. In our tests it moved some heavy elements' by next to nothing, and Bi's in Bi₂Se₃ by over half."], "structure": {"cell": {"a": 4.467, "c": 10.672}, "sites": [["Sr", "2a", 0, 0, 0], ["Ta", "4d", 0, 0.5, 0.25], ["Ir", "4e", 0, 0, 0.3717]], "relaxed_in": "r²SCAN", "starting_structure": "a calculated one from the Alexandria database"}, "values": {"sites": {"Ir": {"isomer_shift_mm_per_s": 2.78, "quadrupole_splitting_mm_per_s": -4.06, "Vzz_1e21_V_per_m2": -26.3, "asymmetry": 0, "Vzz_axis": "along c (towards a neighbouring Ir)"}}}, "ground_state": {"method": "r²SCAN", "program": "dft", "energy_above_hull_meV_per_atom": 0, "magnetic_order": "none"}, "notes_on_the_results": {"notes": ["The parameters are for atoms at rest. Velocities are for the γ ray of 73 keV. The splitting has the sign of eQVzz, for the ground level's tabulated quadrupole moment Q of +751 mb (Stone, IAEA, INDC(NDS)-0833, 2021).", "By Löwdin's projections in the DFT code, Ir's d orbitals hold 7.89 electrons, and dxy + dx²−y² − (dxz + dyz)/2 − dz² is −0.04, with z along the axis of Vzz. These counts move charge from anions to cations, so they compare only between sites with like neighbours, and to about 0.03 electron. A positive imbalance makes Vzz more positive, but uneven p orbitals, which aren't counted, often outweigh it.", "The isomer shift is against Ir metal, from the density at the nucleus by a straight line that is fitted to the measured shifts of 7 sites. So few sites make the known error itself unsure, and five of them are complex ions, which we calculated in salts of our own choice."]}, "run_times": {"this_property": ["r²SCAN single point with electric field gradients (5 atoms, 3,888 k-points): 86 s on 4 vCPUs (Intel Xeon).", "r²SCAN single point with electric field gradients on a coarser k-mesh as a check (5 atoms, 1,728 k-points): 24 s on 4 vCPUs (Intel Xeon).", "r²SCAN single point (5 atoms, 864 k-points): 14 s on 4 vCPUs (AMD EPYC).", "Together these used 8.3 vCPU-minutes."]}}